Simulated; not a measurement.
{"formula": "Ba4AgAu3", "space_group": "Pm", "property": "Mössbauer parameters", "of": {"nucleus": "197Au"}, "method": {"name": "r²SCAN", "program": "dft", "known_error": "Those of linear gold(I) were 11 to 38% too small, and those of square-planar gold(III) up to 1.9 mm/s off, most of all where the measured one is near zero."}, "notes": ["Spin–orbit coupling is left out, which can move the gradients at and beside Au. In our tests it moved some heavy elements' by next to nothing, and Bi's in Bi₂Se₃ by over half.", "Where the asymmetry is near 1, the signs and Vzz's axis say little.", "The line was fitted to shifts from −1.47 to +2.45 mm/s, so one outside that range may be further off."], "structure": {"cell": {"a": 6.466, "b": 4.979, "c": 8.47, "beta": 90.32}, "sites": [["Ba", "1a", 0, 0, 0], ["Ba", "1a", 0.2213, 0, 0.4925], ["Ba", "1b", 0.4883, 0.5, 0.8701], ["Ba", "1b", 0.7183, 0.5, 0.3592], ["Ag", "1a", 0.7368, 0, 0.6481], ["Au", "1a", 0.4984, 0, 0.1417], ["Au", "1b", 0.2185, 0.5, 0.2205], ["Au", "1b", 0.9788, 0.5, 0.7164]], "relaxed_in": "r²SCAN", "starting_structure": "a calculated one from the Open Quantum Materials Database"}, "values": {"sites": {"Au1": {"isomer_shift_mm_per_s": null, "quadrupole_splitting_mm_per_s": 1.21, "Vzz_1e21_V_per_m2": 11.1, "asymmetry": 0.43, "Vzz_axis": "at 90° to its shortest bond (to Au)"}, "Au2": {"isomer_shift_mm_per_s": null, "quadrupole_splitting_mm_per_s": 1.2, "Vzz_1e21_V_per_m2": 11.0, "asymmetry": 0.42, "Vzz_axis": "at 87° to its shortest bond (to Au)"}, "Au3": {"isomer_shift_mm_per_s": null, "quadrupole_splitting_mm_per_s": 1.6, "Vzz_1e21_V_per_m2": 13.6, "asymmetry": 0.85, "Vzz_axis": "at 88° to its shortest bond (to Ag)"}}}, "ground_state": {"method": "r²SCAN", "program": "dft", "energy_above_hull_meV_per_atom": 0, "magnetic_order": "none"}, "notes_on_the_results": {"notes": ["The parameters are for atoms at rest. Velocities are for the γ ray of 77.3 keV. The splitting has the sign of eQVzz, for the ground level's tabulated quadrupole moment Q of +547 mb (Stone, IAEA, INDC(NDS)-0833, 2021). A site's number counts its element's sites in the structure's order.", "At Au1 the isomer shift comes out as +7.06 mm/s.", "At Au2 the isomer shift comes out as +7.10 mm/s.", "At Au3 the isomer shift comes out as +6.67 mm/s.", "By Löwdin's projections in the DFT code, Au1's d orbitals hold 9.72 electrons, and dxy + dx²−y² − (dxz + dyz)/2 − dz² is 0.00, with z along the axis of Vzz; Au2's d orbitals hold 9.72 electrons, and dxy + dx²−y² − (dxz + dyz)/2 − dz² is 0.00, with z along the axis of Vzz; Au3's d orbitals hold 9.73 electrons, and dxy + dx²−y² − (dxz + dyz)/2 − dz² is 0.00, with z along the axis of Vzz. These counts move charge from anions to cations, so they compare only between sites with like neighbours, and to about 0.03 electron. A positive imbalance makes Vzz more positive, but uneven p orbitals, which aren't counted, often outweigh it.", "The isomer shift is against a source in Pt, from the density at the nucleus by a straight line that is fitted to the measured shifts of 12 sites. It misses those by nearly a fifth of their range, so the shift isn't given as a value."]}, "run_times": {"this_property": ["r²SCAN single point with electric field gradients (8 atoms, 1,440 k-points): 82 s on 16 vCPUs (Intel Xeon).", "r²SCAN single point with electric field gradients on a coarser k-mesh as a check (8 atoms, 672 k-points): 3.5 min on 4 vCPUs (Intel Xeon).", "r²SCAN single point (8 atoms, 320 k-points): 26 s on 16 vCPUs (AMD EPYC).", "Together these used 43 vCPU-minutes."]}}